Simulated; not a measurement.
{"formula": "Rb3TaS4", "space_group": "Pnma", "property": "phonon spectrum", "method": {"name": "harmonic phonons by finite displacements in r²SCAN+rVV10", "program": "The DFT code for the forces and phonopy 4.13 for the interpolation, with our own scripts for the force constants and sums", "known_error": "In our tests of r²SCAN on insulators without moments, the highest optical frequency at Γ, without any longitudinal shift, was typically 1.3% from the measured one (91 crystals) and the entropy at 298 K 1.2% (62), with nine in ten within about 6 and 4%, but one soft polar mode was 30% too low."}, "notes": ["The force constants are from frozen waves at 8 distinct wavevectors, on a superlattice that is at least 19 Å across.", "The LO–TO splitting is from Born charges and ε∞ found by perturbation theory with r²SCAN.", "The optical frequencies at Γ are without the shift of the longitudinal modes.", "The sums over the modes are given whether or not the crystal survives to each temperature, and leave out anharmonicity and thermal expansion.", "An instability between the calculated wavevectors could be missed, as could a weak one to a uniform strain.", "The Debye temperature is that of a Debye spectrum with the same mean frequency, and can lie far from the usual one, which rests on the sound waves.", "The dispersion's lines are in the reciprocal axes of the conventional cell, and run from Γ up to the wave that doubles the primitive cell. A point with * is interpolated, which is least sure for the lowest branches, and can make a real mode imaginary. At ζ = 0 the longitudinal modes have their shift for that direction. Only the lowest and the highest modes are listed, and … stands for the rest.", "Wavevectors q are in the reciprocal axes of the conventional cell.", "The values leave out spin–orbit coupling.", "The remaining notes are on the crystal's structure and ground state.", "The gap in r²SCAN+rVV10 is typically 20 to 30% too narrow, by our tests."], "values": {"has_imaginary_modes": false, "highest_frequency_cm-1": 450, "optical_frequencies_at_gamma_cm-1": [24, 29, 37, 38, 39, 43, 44, 47, 49, 51, 52, 55, 57, 57, 57, 59, 59, 60, 64, 64, 67, 68, 68, 69, 69, 72, 73, 75, 76, 76, 78, 80, 80, 84, 84, 86, 89, 89, 90, 92, 93, 96, 96, 99, 100, 101, 101, 103, 106, 107, 112, 112, 113, 114, 115, 116, 124, 159, 161, 162, 167, 171, 171, 174, 175, 177, 177, 178, 181, 181, 181, 181, 185, 185, 188, 188, 188, 415, 415, 416, 417, 418, 420, 420, 424, 431, 432, 436, 438, 445, 446, 446, 447], "highest_longitudinal_frequency_at_gamma_cm-1": 450, "frequencies_at_zone_boundary_cm-1": {"q = (1/2, 0, 1/2)": [18, 18, 37, 37, 38, 38, 40, 40, 45, 45, 46, 46, 50, 50, 56, 56, 58, 58, 63, 63, 65, 65, 68, 68, 72, 72, 72, 72, 74, 74, 75, 75, 76, 76, 79, 79, 81, 81, 86, 86, 86, 86, 89, 89, 97, 97, 100, 100, 101, 101, 103, 103, 114, 114, 116, 116, 116, 116, 116, 116, 159, 159, 164, 164, 174, 174, 174, 174, 175, 175, 176, 176, 184, 184, 186, 186, 186, 186, 187, 187, 414, 414, 415, 415, 418, 418, 428, 428, 434, 434, 441, 441, 446, 446, 448, 448], "q = (0, 0, 1/2)": [21, 21, 24, 24, 34, 34, 40, 40, 44, 44, 51, 51, 51, 51, 55, 55, 57, 57, 60, 60, 61, 61, 62, 62, 68, 68, 70, 70, 72, 72, 74, 74, 82, 82, 85, 85, 86, 86, 88, 88, 89, 89, 93, 93, 97, 97, 98, 98, 99, 99, 103, 103, 110, 110, 113, 113, 118, 118, 119, 119, 161, 161, 163, 163, 171, 171, 175, 175, 178, 178, 179, 179, 182, 182, 183, 183, 187, 187, 188, 188, 414, 414, 418, 418, 419, 419, 429, 429, 434, 434, 439, 439, 446, 446, 448, 448], "q = (1/2, 0, 0)": [21, 21, 27, 27, 34, 34, 41, 41, 47, 47, 50, 50, 51, 51, 53, 53, 54, 54, 57, 57, 65, 65, 67, 67, 68, 68, 70, 70, 73, 73, 76, 76, 78, 78, 80, 80, 86, 86, 86, 86, 88, 88, 91, 91, 98, 98, 100, 100, 103, 103, 103, 103, 108, 108, 114, 114, 116, 116, 120, 120, 160, 160, 164, 164, 174, 174, 175, 175, 176, 176, 177, 177, 183, 183, 185, 185, 187, 187, 187, 187, 417, 417, 418, 418, 419, 419, 424, 424, 434, 434, 441, 441, 446, 446, 447, 447], "q = (0, 1/2, 0)": [24, 24, 26, 26, 36, 36, 36, 36, 42, 42, 49, 49, 50, 50, 53, 53, 54, 54, 59, 59, 60, 60, 67, 67, 70, 70, 73, 73, 74, 74, 76, 76, 78, 78, 79, 79, 84, 84, 85, 85, 92, 92, 94, 94, 94, 94, 98, 98, 103, 103, 104, 104, 113, 113, 115, 115, 117, 117, 118, 118, 159, 159, 165, 165, 173, 173, 174, 174, 176, 176, 179, 179, 181, 181, 183, 183, 188, 188, 188, 188, 415, 415, 416, 416, 422, 422, 425, 425, 435, 435, 442, 442, 446, 446, 446, 446], "q = (0, 1/2, 1/2)": [26, 26, 28, 28, 32, 32, 41, 41, 42, 42, 46, 46, 49, 49, 53, 53, 60, 60, 60, 60, 62, 62, 69, 69, 71, 71, 72, 72, 74, 74, 77, 77, 78, 78, 81, 81, 82, 82, 84, 84, 92, 92, 94, 94, 95, 95, 96, 96, 100, 100, 106, 106, 111, 111, 113, 113, 117, 117, 119, 119, 160, 160, 162, 162, 172, 172, 176, 176, 176, 176, 177, 177, 182, 182, 184, 184, 187, 187, 190, 190, 414, 414, 416, 416, 419, 419, 426, 426, 436, 436, 441, 441, 446, 446, 448, 448], "q = (1/2, 1/2, 0)": [28, 28, 28, 28, 37, 37, 37, 37, 42, 42, 42, 42, 58, 58, 58, 58, 61, 61, 61, 61, 63, 63, 63, 63, 68, 68, 68, 68, 73, 73, 73, 73, 76, 76, 76, 76, 87, 87, 87, 87, 92, 92, 92, 92, 97, 97, 97, 97, 104, 104, 104, 104, 112, 112, 112, 112, 118, 118, 118, 118, 162, 162, 162, 162, 174, 174, 174, 174, 177, 177, 177, 177, 185, 185, 185, 185, 186, 186, 186, 186, 416, 416, 416, 416, 421, 421, 421, 421, 439, 439, 439, 439, 446, 446, 446, 446], "q = (1/2, 1/2, 1/2)": [29, 29, 29, 29, 36, 36, 36, 36, 46, 46, 46, 46, 56, 56, 56, 56, 60, 60, 60, 60, 65, 65, 65, 65, 71, 71, 71, 71, 76, 76, 76, 76, 79, 79, 79, 79, 85, 85, 85, 85, 90, 90, 90, 90, 94, 94, 94, 94, 103, 103, 103, 103, 113, 113, 113, 113, 118, 118, 118, 118, 161, 161, 161, 161, 173, 173, 173, 173, 176, 176, 176, 176, 185, 185, 185, 185, 188, 188, 188, 188, 415, 415, 415, 415, 419, 419, 419, 419, 440, 440, 440, 440, 447, 447, 447, 447]}, "dispersion_cm-1": {"(ζ, 0, 0)": {"ζ = 0": [0, 0, 0, 24, 29, 37, 38, 39, 43, 44, 47, 49, 51, 52, 55, 57, 57, "…", 443, 446, 446, 446, 447], "ζ = 1/4*": [13, 14, 23, 27, 30, 36, 40, 41, 44, 44, 46, 48, 51, 51, 52, "…", 438, 443, 446, 446, 447, 447], "ζ = 1/2": [21, 21, 27, 27, 34, 34, 41, 41, 47, 47, 50, 50, 51, 51, 53, 53, 54, 54, 57, 57, 65, 65, 67, 67, 68, 68, 70, 70, 73, 73, "…", 424, 424, 434, 434, 441, 441, 446, 446, 447, 447]}, "(0, ζ, 0)": {"ζ = 0": [0, 0, 0, 24, 29, 37, 38, 43, 44, 47, 49, 50, 51, 52, 55, 57, 57, "…", 444, 445, 446, 446, 447], "ζ = 1/4*": [12, 12, 20, 28, 33, 35, 39, 40, 40, 43, 49, 49, 50, 50, 53, 55, "…", 444, 445, 446, 446, 446], "ζ = 1/2": [24, 24, 26, 26, 36, 36, 36, 36, 42, 42, 49, 49, 50, 50, 53, 53, 54, 54, 59, 59, 60, 60, 67, 67, 70, 70, 73, 73, 74, 74, "…", 425, 425, 435, 435, 442, 442, 446, 446, 446, 446]}, "(0, 0, ζ)": {"ζ = 0": [0, 0, 0, 24, 29, 37, 38, 39, 43, 44, 47, 49, 51, 52, 55, 57, 57, "…", 441, 445, 446, 447, 450], "ζ = 1/4*": [12, 13, 24, 26, 26, 34, 39, 39, 42, 47, 48, 50, 52, 53, 53, "…", 440, 445, 447, 447, 449], "ζ = 1/2": [21, 21, 24, 24, 34, 34, 40, 40, 43, 43, 51, 51, 51, 51, 55, 55, 57, 57, 60, 60, 61, 61, 62, 62, 68, 68, 70, 70, 72, 72, 74, 74, "…", 429, 429, 434, 434, 439, 439, 446, 446, 448, 448]}}, "density_of_states": {"bin_width_cm-1": 25, "percent_of_modes": [2, 11, 19, 18, 12, 0, 8, 13, 0, 0, 0, 0, 0, 0, 0, 0, 7, 9]}, "mean_frequency_cm-1": 155, "mean_frequency_by_element_cm-1": {"Rb": 73, "Ta": 150, "S": 218}, "debye_temperature_of_the_mean_frequency_K": 297, "widest_gap_cm-1": 223, "branch_groups": [{"branches": 60, "range_cm-1": [0, 124], "kinetic_energy_percent": {"Rb": 59, "S": 27, "Ta": 13}}, {"branches": 20, "range_cm-1": [159, 191], "kinetic_energy_percent": {"S": 90}}, {"branches": 16, "range_cm-1": [414, 450], "kinetic_energy_percent": {"S": 85, "Ta": 15}}], "zero_point_energy_meV_per_atom": 28.8, "vibrational_free_energy_meV_per_atom": {"50 K": 27, "100 K": 20, "200 K": -6, "298 K": -44, "600 K": -201, "1000 K": -468}, "vibrational_entropy_J_per_K_mol_atoms": {"50 K": 8.1, "100 K": 18.3, "200 K": 32.0, "298 K": 40.9, "600 K": 57.7, "1000 K": 70.3}, "isochoric_heat_capacity_J_per_K_mol_atoms": {"50 K": 11.6, "100 K": 17.5, "200 K": 21.7, "298 K": 23.2, "600 K": 24.5, "1000 K": 24.8}, "isochoric_specific_heat_at_298_K_J_per_g_K": 0.329, "mean_on_site_force_constant_N_per_m": {"Rb": 30, "Ta": 462, "S": 127}, "rms_displacement_along_one_axis_at_298_K_Å": {"Rb": 0.172, "Ta": 0.124, "S": 0.16}, "rms_displacement_along_one_axis_at_0_K_Å": {"Rb": 0.057, "Ta": 0.037, "S": 0.063}, "rms_displacement_by_axis_at_298_K_Å": {"Rb": {"a": 0.157, "b": 0.196, "c": 0.161}, "Ta": {"a": 0.114, "b": 0.139, "c": 0.116}, "S": {"a": 0.147, "b": 0.174, "c": 0.158}}}, "structure": {"cell": {"a": 9.559, "b": 10.975, "c": 9.601}, "sites": [["Rb", "4c", 0.1422, 0.25, 0.0853], ["Rb", "8d", 0.0509, 0.5419, 0.29], ["Ta", "4c", 0.2179, 0.25, 0.5159], ["S", "4c", -0.0015, 0.25, 0.4226], ["S", "4c", 0.1999, 0.25, 0.7516], ["S", "8d", 0.1672, 0.5786, 0.9494]], "relaxed_in": "r²SCAN+rVV10", "starting_structure": "a calculated one from the Materials Project"}, "ground_state": {"method": "r²SCAN+rVV10", "program": "dft", "energy_above_hull_meV_per_atom": 0, "magnetic_order": "none"}, "notes_on_the_results": {"notes": ["The zone's boundary is listed only where a wave doubles the cell. The softest mode there has 59% of its kinetic energy on Rb, 21% on S and 20% on Ta, and moves the atoms mostly along b. Rb moves furthest."]}, "run_times": {"this_property": ["r²SCAN+rVV10 single point, 119 runs: from 12 s (32 atoms, 16 k-points) to 63 s (64 atoms, 8 k-points) on 16 vCPUs, summing to 58 min.", "r²SCAN DFPT permittivity and Born charges with their ground state (32 atoms, 3×3×3 k-mesh, further k-points of its own for the field's response): 38 s on 16 vCPUs (AMD EPYC).", "phonopy, phonon spectrum and thermal properties from given force constants (32 atoms): 5 s on 4 vCPUs (AMD EPYC).", "phonopy, phonon density of states from given force constants (32 atoms): 2 s on 4 vCPUs (AMD EPYC).", "phonopy, phonon dispersion from given force constants (32 atoms): 2 s on 4 vCPUs (AMD EPYC).", "Together these used 16 vCPU-hours."]}}